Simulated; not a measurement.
{"formula": "SrMnF6", "space_group": "R-3", "property": "effective masses", "method": {"name": "r²SCAN+U without spin–orbit coupling or phonons, as the bare bands' conductivity masses, averaged over each edge's carriers at 300 K", "program": "The DFT code and BoltzTraP2 26.3.1"}, "notes": ["A carrier's mass is the harmonic mean over directions.", "The distance to the next band is the least at one k-point, among the states within 0.1 eV of the edge.", "A density-of-states mass is that of one band with both spins which would hold as many carriers.", "The moments are held in their order, which a real crystal may have lost at 300 K. Another order, even of nearly the same energy, can halve or double a heavy mass.", "These masses can depend strongly on the U, and with the same U two codes differed by a quarter in one of our tests. Real carriers in such a crystal may hop as small polarons, which are left out.", "Coordinates of k are in the reciprocal axes of the conventional cell.", "The remaining notes are on the crystal's structure and ground state.", "In our tests on five chlorides and bromides, the gap in r²SCAN with a U was up to 1.5 eV too narrow. We have tested no fluoride, whose gap may be several eV too narrow.", "r²SCAN+U can choose the wrong magnetic order, or give one to a crystal that really has none."], "caution": "Some of these results are doubtful; see the notes after them.", "values": {"electron_mass_mₑ": 7.5, "electron_masses_by_direction_mₑ": {"in the ab plane": 7.2, "along c": 8.3}, "electron_density_of_states_mass_mₑ": 8.9, "effective_density_of_conduction_states_at_300_K_per_cm3": 6.6e+20, "conduction_bottom_at": "zone-boundary point k = (0, 0.5, 1)", "distance_to_the_next_conduction_band_of_its_spin_eV": 0.0, "distance_to_the_conduction_bottom_of_the_other_spin_eV": 0.68, "hole_mass_mₑ": 6.4, "hole_masses_by_direction_mₑ": {"in the ab plane": 6.5, "along c": 6.2}, "hole_density_of_states_mass_mₑ": 11, "effective_density_of_valence_states_at_300_K_per_cm3": 9.4e+20, "valence_top_at": "zone-boundary point k = (0.5, 0, 0.5)", "distance_to_the_next_valence_band_of_its_spin_eV": 0.03, "distance_to_the_valence_top_of_the_other_spin_eV": 0.32}, "structure": {"cell": {"a": 5.235, "c": 14.668}, "sites": [["Sr", "3a", 0, 0, 0], ["Mn", "3b", 0, 0, 0.5], ["F", "18f", -0.0306, 0.2644, 0.5718]], "relaxed_in": "r²SCAN+U (U = 1.7 eV on Mn)", "starting_structure": "a calculated one, made by putting other elements into a structure from the Materials Project or the Crystallography Open Database and relaxing it with the learned potential PET-OMat"}, "ground_state": {"method": "r²SCAN+U", "program": "dft", "energy_above_hull_meV_per_atom": 30, "magnetic_order": "ferromagnetic", "kind_of_order_is_decided_in_this_method": false}, "notes_on_the_results": {"notes": ["The remaining notes are on the crystal's structure and ground state.", "The crystal lies 30 meV per atom above another structure of this formula, one built by analogy with a form of SrCrF₆, in space group R-3m.", "The magnetic order is undecided, since the lowest states are too close to rank with confidence.", "The gap depends on the order: in r²SCAN+U and on the same k-points, another state, with opposed spins and no net moment, has a gap that is 0.10 eV wider."], "on_the_method": {"known_error": "We have no test on magnets or on bands as narrow as its electrons' and holes', whose masses depend strongly on the functional and the U, and whose real carriers often hop as small polarons."}}, "run_times": {"this_property": ["r²SCAN+U single point with band energies, 5 runs (8 atoms, 400 k-points, spin-polarised): from 6 s (bands at 27 k-points) to 18 s (bands at 320 k-points) on 16 vCPUs (AMD EPYC), summing to 62 s.", "BoltzTraP2, band interpolation and Boltzmann transport (8 atoms, 10 bands, 362 irreducible k-points): 12 s on 4 vCPUs (Intel Xeon).", "Together these used 17 vCPU-minutes."]}}